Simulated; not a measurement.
{"formula": "Zr3Co2IrGa3", "space_group": "P-62m", "property": "magnetic ground state among collinear orders", "method": {"name": "r²SCAN", "program": "dft", "known_error": "On metals of V to Ni other than oxides and halides in our tests, it told rightly whether a magnet has a net moment or is an antiferromagnet in 82 of 96, made strong magnets' net moments 14% too large on average, and gave moments to 13 of 22 that have no magnetic order. Its competing phases and elements may have used any of our builds. Put on one zero, their energies agreed within 0.13 meV per atom in nine of ten, but about one magnetic run in fifty ended in another state."}, "notes": ["The moments are spins alone, and a site's is that within a sphere whose radius is about 0.4 of its atom's shortest bond.", "The values with spin–orbit coupling rest on a further run, with no atom moved and the spins started along c. All the others leave it out.", "r²SCAN puts the magnetic metals Cr, Fe and Co too low in energy beside many of their compounds, so one that has been made can seem unstable, most of all where that element is among its competing phases.", "Plain r²SCAN's moments in the antiferromagnetic metals that we tested were about right where the measured ones are large, but 1 to 2 μB too high where those are about 2 μB or less. Plain r²SCAN also gives moments, small or large, to many metals that have no magnetic order."], "caution": "Some of these results are doubtful; see the notes after them.", "structure": {"cell": {"a": 7.037, "c": 3.387}, "sites": [["Zr", "3f", 0.4016, 0, 0], ["Co", "2d", "1/3", "2/3", 0.5], ["Ir", "1a", 0, 0, 0], ["Ga", "3g", 0.7253, 0, 0.5]], "relaxed_in": "r²SCAN", "starting_structure": "a calculated one from the Open Quantum Materials Database"}, "values": {"magnetic_order": "antiferromagnetic", "kind_of_order_is_decided_in_this_method": true, "net_moment_μB_per_formula_unit": 0.0, "site_moments_μB": {"Co": [1.05, -1.05]}, "with_spin_orbit": {"sizes_of_spin_moments_μB": {"Co": 1.05}}, "without_it_on_the_same_k_points": {"sizes_of_spin_moments_μB": {"Co": 1.05}}, "list_of_orders": [{"order": "the ground state's order (spins opposed in none of the Co–Co pairs at 3.38 Å and all at 4.06 Å)", "energy_meV_per_magnetic_atom": -34}, {"order": "spins opposed in none of the Co–Co pairs at 3.38 Å and 2/3 at 4.06 Å", "energy_meV_per_magnetic_atom": -21}, {"order": "spins opposed in none of the Co–Co pairs at 3.38 Å and 1/3 at 4.06 Å", "energy_meV_per_magnetic_atom": -8.5}, {"order": "parallel spins (0.8 μB on Co)", "energy_meV_per_magnetic_atom": 0}, {"order": "spins opposed in all of the Co–Co pairs at 3.38 Å and all at 4.06 Å (0.7 μB on Co)", "energy_meV_per_magnetic_atom": 31}]}, "ground_state": {"method": "r²SCAN", "program": "dft", "energy_above_hull_meV_per_atom": 33}, "notes_on_the_results": {"notes": ["By their coarse meshes of k-points, the list's energies can be several meV off.", "Spins are parallel out to 3.39 Å, and opposed in all of the Co–Co pairs at 4.06 Å and in all at 5.29 Å. The spins form alternating (100) layers, 2.0 to 4.1 Å apart.", "This is the lowest state found from 11 collinear starts. The list's distances and energies, per Co, are from rougher runs with fewer k-points, on the structure relaxed from parallel spins. With the two compared states relaxed and with the full k-points, this state lies 34 meV per Co below parallel spins. The list leaves out further states, from +20 up."]}}